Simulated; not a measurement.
{"formula": "CuPN2", "space_group": "I-42d", "property": "point defect", "of": {"defect": "Ca on Cu's site"}, "method": {"name": "HSE06 supercell at one k-point, with the atoms held where r²SCAN left them after a search in PBEsol, and corrected for its size", "program": "VASP 6.6.1, with our DFT code for the band gap and the permittivities, and pydefect 0.10.1 for the correction", "known_error": "Twenty donors' levels were 0.13 eV from measured ones on average, but the eight deeper than 0.1 eV were 0.3 off and the worst 1.2."}, "notes": ["Charges from +1 to −1 were calculated, in a supercell of 96 atoms whose images lie 9.9 Å apart. There, at one mean-value k-point, away from Γ, VASP relaxed seven defect structures with PBEsol, and then, with r²SCAN, the best at each charge that the defect held. A relaxation stops, often at its first step in the second functional, once it is predicted to gain under 4 meV more in the first or 8 meV in the second, and that gain is counted. One that runs out of steps may have up to 50 meV left. The size correction (after Kumagai and Oba) uses a static permittivity of 10.3 to 10.4 by axis.", "Only the nearest neighbours are listed, so longer bonds may be left out.", "The remaining notes are on the crystal's structure and ground state.", "The gap in r²SCAN is typically 20 to 30% too narrow, by our tests."], "caution": "Some of these results are doubtful; see the notes after them.", "values": {"host_band_gap_eV": 3.29, "stable_charges": [1, 0], "transition_levels": [{"charges": "+1/0", "above_valence_band_eV": 3.23, "below_conduction_band_eV": 0.05, "kind": "shallow donor"}]}, "structure": {"cell": {"a": 4.461, "c": 7.692}, "sites": [["Cu", "4a", 0, 0, 0], ["P", "4b", 0, 0, 0.5], ["N", "8d", 0.3341, 0.25, 0.125]], "relaxed_in": "r²SCAN", "starting_structure": "a calculated one from the Materials Project"}, "ground_state": {"method": "r²SCAN", "program": "our DFT code", "energy_above_hull_meV_per_atom": 16, "magnetic_order": "none"}, "notes_on_the_results": {"notes": ["VASP then ran HSE06 on two of the defect's structures and on the perfect cell, with the atoms held. Those are the states that were stable in r²SCAN or might become so, and the hybrid hasn't tested any other charge. The valence-band top is the perfect cell's highest level, moved by r²SCAN's step from its k-point to the true top, and the gap of 3.3 eV is HSE06's by our DFT code.", "As the Fermi level rises through the gap, the defect's charge goes from +1 to 0. (+1/0) is shallow: no deeper state of its electron was found, and a hydrogen-like model with a calculated band mass of 0.41 free-electron masses binds it by roughly 0.052 eV. No negative state was found to be stable in the gap.", "Counting from the valence-band top, the study from r²SCAN's energies, in the same gap, has (+1/0) shallow, about 0.052 eV from the conduction-band bottom by a hydrogen-like model.", "At a charge of +1, it has 4 N at 2.24 Å, where Cu had 4 N at 2.09 Å.", "In HSE06 some of the charge is in a band at a charge of 0, so that state is left out.", "At a charge of −1 the extra electrons spread widely from each of the search's usual starting structures that settled in PBEsol, whose conduction band lies too low. So two distorted starting structures were relaxed again at a k-point where that band lies 0.70 eV higher. The lowest structure that kept those electrons localised was relaxed in r²SCAN at the usual k-point, and kept them there too.", "These further numbers aren't settled. A state at a charge of 0 isn't counted, since some of the charge is in a band. If it is counted, then by HSE06's own states, at +1 and 0, (+1/0) lies 0.26 eV inside the conduction band. The energy of so spread an electron depends on the cell. At its one k-point, the perfect crystal's lowest empty level lies 0.60 eV above the conduction-band bottom, and the electron gains up to 0.14 eV by exchange with itself.", "A shallow level's depth isn't the hybrid's own, since the model takes its mass and permittivity from the study in r²SCAN. HSE06 often makes so wide a gap too narrow, by a few tenths of an eV or, in the widest, by over 2 eV, so levels may lie further from one edge or both than is given, and one just inside the true gap may be missed."]}, "run_times": {"this_property": ["Our DFT code, r²SCAN single point (8 atoms, 5×5×5 k-mesh): 5 s on 4 vCPUs (AMD EPYC).", "Our DFT code, HSE06 single point with band energies (8 atoms, 5×5×5 k-mesh, bands at 2 k-points): 12 s on 16 vCPUs (AMD EPYC).", "Our DFT code, r²SCAN single point with band energies (8 atoms, 245 k-points, bands at 4 k-points): 7 s on 4 vCPUs (AMD EPYC).", "Our DFT code, r²SCAN DFPT Γ-point phonons, permittivity and Born charges with their ground state (8 atoms, 200 k-points, further k-points of its own for the field's response): 14 s on 16 vCPUs (AMD EPYC).", "pydefect, finite-size charge corrections, 8 runs: 2 to 4 s each on 4 vCPUs (AMD EPYC), summing to 24 s.", "Its runs, timed or not, include those on the perfect crystal, and the semilocal search for the defect's structures."]}}